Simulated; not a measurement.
{"formula": "Zr2C", "space_group": "Pnma", "property": "Bader charges", "method": {"name": "r²SCAN, with Bader's analysis of the density", "program": "our DFT code", "known_error": "In our tests on over 100 crystals, our DFT code's and VASP's mean charges of an element differed by 0.01 e in the median, and by about 0.3 e at most, in perchlorates, where our DFT code's match a calculation with all the electrons."}, "notes": ["Sites are numbered by element in the order of the structure's list, and are given only where an element's atoms differ by 0.05 e or more.", "A Bader charge is not an oxidation state: in a salt it's usually smaller, and in an alloy it also counts how the atoms share the space.", "Our own script averages the atoms' charges, and gives any maximum of the density on a bond between two like atoms of a non-metal or metalloid to those atoms.", "Electrons between the atoms, as in an electride, count as an atom's unless the density has a maximum there."], "structure": {"cell": {"a": 11.012, "b": 3.394, "c": 5.564}, "sites": [["Zr", "4c", 0.0172, 0.25, 0.2377], ["Zr", "4c", 0.2317, 0.25, 0.8644], ["C", "4c", 0.3726, 0.25, 0.5582]], "relaxed_in": "r²SCAN", "starting_structure": "a calculated one from the Alexandria database"}, "values": {"mean_charges_e": {"Zr": 1.18, "C": -2.36}, "charges_of_unlike_sites_e": {"Zr1": 1.23, "Zr2": 1.13}, "mean_basin_volumes_Å3": {"Zr": 18.1, "C": 15.8}}, "ground_state": {"method": "r²SCAN", "program": "our DFT code", "energy_above_hull_meV_per_atom": 54, "magnetic_order": "none"}, "notes_on_the_results": {"notes": ["The remaining notes are on the crystal's structure and ground state.", "The crystal lies 54 meV per atom above another structure of this formula, one built by analogy with a form of Ti₂C, in space group Fd-3m."]}, "run_times": {"this_property": ["Our DFT code, r²SCAN single point with Bader charges (12 atoms, 462 k-points): 12 s on 16 vCPUs (AMD EPYC)."]}}